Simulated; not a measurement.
{"formula": "Ti2GeC", "space_group": "P6_3/mmc", "property": "relaxed structure and ground state", "method": {"name": "HSEsol", "program": "dft", "in_general": "The crystal is relaxed with density functional theory in a plane-wave PAW code, using HSEsol, a hybrid of PBEsol with a quarter of exact exchange at short range, with spin. DFT starts from a learned potential's guess (PET-MAD or PET-OMat) where that lies near the starting structure, and from the starting structure too where the guess goes far. A few collinear magnetic orders are tried wherever a moment survives, and the relaxation keeps the starting symmetry unless such an order lowers it. All this is at 0 K, for perfectly ordered crystals, without zero-point energy, spin–orbit coupling, a Hubbard U or long-range dispersion forces. Here r²SCAN relaxes each crystal first and searches its magnetic orders. HSEsol then relaxes it again on a coarser k-mesh, and its energy is corrected to the usual mesh by the change that r²SCAN shows between the two. In HSE06, where we tested it, that leaves an error of about 2 meV per atom in an insulator, and up to 20 in a metal. Where both functionals give a crystal no moments and a gap of over 0.15 eV, and r²SCAN shows that the coarser mesh displaces its structure, that is corrected in the same way.", "caveats": ["HSEsol keeps HSE06's screening length, which HSE06's authors chose partly by its agreement with 13 solids' measured band gaps."]}, "notes": ["HSEsol began from r²SCAN's result, and ran on a coarser k-mesh. Its energy is corrected to the usual mesh by the change that r²SCAN shows between the two, which in a metal leaves it uncertain by 5 to 20 meV per atom."], "structure": {"cell": {"a": 3.036, "c": 12.851}, "sites": [["Ti", "4f", "1/3", "2/3", 0.5893], ["Ge", "2c", "1/3", "2/3", 0.25], ["C", "2a", 0, 0, 0]], "relaxed_in": "HSEsol", "starting_structure": "a calculated one from the Materials Project", "before_relaxation": {"space_group": "P6_3/mmc", "cell": {"a": 3.087, "c": 12.916}, "sites": [["Ti", "4f", "1/3", "2/3", 0.5893], ["Ge", "2c", "1/3", "2/3", 0.25], ["C", "2a", 0, 0, 0]]}}, "values": {"volume_Å3_per_atom": 12.82, "density_g_per_cm3": 5.84, "formation_energy_eV_per_atom": -0.959, "band_gap_eV": 0.0, "magnetic_order": "none"}, "notes_on_the_results": {"notes": ["Relaxed Ti₂GeC: space group P6_3/mmc, 8 atoms in the primitive cell, 12.82 Å³ per atom, 5.84 g/cm³", "Neighbours: Ti has 3 C at 2.09 Å, 3 Ge at 2.71 Å and 9 Ti (3 at 2.89 and 6 at 3.04 Å). Ge has 6 Ti at 2.71 Å and 6 Ge at 3.04 Å [anticuboctahedron]. C has 6 Ti at 2.09 Å [CTi₆ octahedron].", "Formation energy: −0.959 eV per atom, from ω-Ti (space group P6/mmm, ferrimagnetic in the lowest state that our search found in HSEsol, unlike the real metal; HSEsol puts this form 27 meV per atom lower than hcp Ti), Ge (space group Fd-3m) and graphite (space group P6_3/mmc).", "Magnetism: no moments. No lower state with moments came from a search in r²SCAN, or from a start with high spins in HSEsol.", "r²SCAN had relaxed the crystal to 13.30 Å³ per atom.", "Band gap (HSEsol): none, so it is a metal."]}, "run_times": {"this_calculation": ["r²SCAN single point, 7 runs (8 atoms): from 4 s (128 k-points, spin-polarised) to 10 s (1,024 k-points) on 4 vCPUs, summing to 47 s.", "r²SCAN relaxation, 2 runs (8 atoms): 7 s (432 k-points, 5 steps) and 10 s (1,024 k-points, 4 steps) on 4 vCPUs.", "HSEsol single point, 3 runs (8 atoms, 128 k-points): from 44 s to 95 s (spin-polarised) on 16 vCPUs, summing to 3.3 min.", "HSEsol relaxation (8 atoms, 128 k-points, 5 steps): 91 s on 16 vCPUs (AMD EPYC).", "Together these used 81 vCPU-minutes."]}}